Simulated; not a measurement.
{"formula": "HfNbCu2Si4", "space_group": "P4mm", "property": "electric field gradients and quadrupole couplings", "method": {"name": "r²SCAN", "program": "dft", "known_error": "In our tests on 74 crystals, 83 quadrupole couplings of various elements lay typically 10% from the measured ones, and within 25% four times in five, though small ones can be far off."}, "notes": ["The gradients are for atoms at rest. Vzz is the tensor's principal value of largest size. A coupling is the size of eQVzz/h, for the isotope's tabulated quadrupole moment Q (Stone, IAEA, INDC(NDS)-0833, 2021). A site's number counts its element's sites in the structure's order.", "Spin–orbit coupling is left out, which can move the gradients at and beside Hf. In our tests it moved some heavy elements' by next to nothing, and Bi's in Bi₂Se₃ by over half."], "caution": "Some of these results are doubtful; see the notes after them.", "structure": {"cell": {"a": 3.613, "c": 8.885}, "sites": [["Hf", "1a", 0, 0, 0], ["Nb", "1b", 0.5, 0.5, 0.4612], ["Cu", "2c", 0.5, 0, 0.7287], ["Si", "1a", 0, 0, 0.5516], ["Si", "1b", 0.5, 0.5, 0.9046], ["Si", "2c", 0.5, 0, 0.2369]], "relaxed_in": "r²SCAN", "starting_structure": "a calculated one from the Open Quantum Materials Database"}, "values": {"sites": {"Hf": {"Vzz_1e21_V_per_m2": 1.9, "asymmetry": 0.0, "isotope": "177Hf", "quadrupole_coupling_size_MHz": 155, "highest_NQR_line_MHz": 33.2}, "Nb": {"Vzz_1e21_V_per_m2": -2.86, "asymmetry": 0.0, "isotope": "93Nb", "quadrupole_coupling_size_MHz": 22.1, "highest_NQR_line_MHz": 3.69}, "Cu": {"Vzz_1e21_V_per_m2": 1.48, "asymmetry": 0.12, "Vzz_axis": "along c", "isotope": "63Cu", "quadrupole_coupling_size_MHz": 7.87, "highest_NQR_line_MHz": 3.94}, "Si1": {"Vzz_1e21_V_per_m2": 2.96, "asymmetry": 0.0}, "Si2": {"Vzz_1e21_V_per_m2": 4.56, "asymmetry": 0.0}, "Si3": {"Vzz_1e21_V_per_m2": -3.99, "asymmetry": 0.03}}}, "ground_state": {"method": "r²SCAN", "program": "dft", "energy_above_hull_meV_per_atom": 4, "magnetic_order": "none"}, "notes_on_the_results": {"notes": ["By Löwdin's projections, Cu's d orbitals hold 9.69 electrons, and dxy + dx²−y² − (dxz + dyz)/2 − dz² is +0.03, with z along the axis of Vzz. These counts move charge from anions to cations, so they compare only between sites with like neighbours, and to about 0.03 electron. A positive imbalance makes Vzz more positive, but uneven p orbitals, which aren't counted, often outweigh it.", "At Hf, Nb, Si1, Si2 and Si3, a coarser mesh of k-points may change the gradient by up to a quarter, or by 0.04 × 10²¹ V/m² where it is small."]}, "run_times": {"this_property": ["r²SCAN single point with electric field gradients (8 atoms, 3,468 k-points): 26 s on 16 vCPUs (AMD EPYC).", "r²SCAN single point with electric field gradients (8 atoms, 1,620 k-points): 45 s on 4 vCPUs (AMD EPYC).", "r²SCAN single point (8 atoms, 768 k-points): 26 s on 4 vCPUs (AMD EPYC).", "Together these used 12 vCPU-minutes."]}}